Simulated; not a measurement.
{"formula": "YSc2Cu4Si4", "space_group": "Immm", "property": "orbital make-up of the electronic states", "method": {"name": "r²SCAN, with Löwdin's projections of the states", "program": "our DFT code", "known_error": "In our tests on 61 crystals, our DFT code and VASP agreed within 0.05 eV on a centre and 1 point on a share nine times in ten, but another choice of orbitals often changes a share by 10 to 60% of itself, and typically moves a centre by 0.1 eV, or by 0.3 for an early metal's d and 0.7 for a metal's p."}, "notes": ["Our DFT code projects the states on free atoms' orbitals, made orthogonal by Löwdin's method, and our own script averages over energy, so counts and shares are approximate.", "A shell's centre is the mean energy of the middle 80% of its filled states, over all its element's atoms, and its marks are the means around their 10% and 90% points. Its count includes its share of the bonds, so a formally empty shell has one too.", "Energies are from the Fermi level, and states are counted down to −12 eV, or −17 for Y 4d, Sc 3d and Si 3p. A shell may have gaps between its marks, so its centre is a mean and needn't be a level. Weight in a distant band can pull a mark far out, and the centre too.", "Densities of states are of both spins, and are converged to about 5%, except beside narrow peaks and in dips. Those at the Fermi level are averaged over about 0.1 eV, so beside a steep edge they take in its tail.", "The rest of the states lies in shells that aren't named, such as most elements' outer s, or in no orbital, as between the atoms. Most metals' empty p shells aren't projected on, so their neighbours' counts and shares take in part of that weight.", "The d shells of Y and Sc are wide enough to take in part of the neighbours' states, so their weight in the filled states and at the Fermi level can be too high."], "structure": {"cell": {"a": 3.963, "b": 6.52, "c": 13.171}, "sites": [["Y", "2a", 0, 0, 0], ["Sc", "4j", 0.5, 0, 0.3734], ["Cu", "8l", 0, 0.3067, 0.3278], ["Si", "4h", 0, 0.1804, 0.5], ["Si", "4i", 0, 0, 0.2209]], "relaxed_in": "r²SCAN", "starting_structure": "a calculated one from the Open Quantum Materials Database"}, "values": {"filled_shells": {"Y 4d": {"electrons_per_atom": 2.4, "centre_eV": -2.7, "lower_mark_eV": -7.5, "upper_mark_eV": -0.4}, "Sc 3d": {"electrons_per_atom": 2.0, "centre_eV": -2.33, "lower_mark_eV": -6.8, "upper_mark_eV": -0.4}, "Cu 3d": {"electrons_per_atom": 9.7, "centre_eV": -3.71, "lower_mark_eV": -4.7, "upper_mark_eV": -2.5}, "Si 3p": {"electrons_per_atom": 3.4, "centre_eV": -3.25, "lower_mark_eV": -6.2, "upper_mark_eV": -0.9}}, "states_at_the_fermi_level_per_eV_per_atom": 0.21, "mean_states_per_eV_per_atom_in_ranges_from_the_fermi_level": {"−1.5 to 0 eV": 0.45, "−0.3 to 0 eV": 0.27, "0 to 0.3 eV": 0.17, "0 to 1.5 eV": 0.33}, "shares_at_the_fermi_level_percent": {"Sc 3d": 31, "Si 3p": 27, "Y 4d": 18, "Cu 3d": 14, "the rest": 10}, "states_at_the_fermi_level_per_eV_per_atom_of_its_element": {"Y 4d": 0.42, "Sc 3d": 0.35, "Cu 3d": 0.079, "Si 3p": 0.16}}, "ground_state": {"method": "r²SCAN", "program": "our DFT code", "energy_above_hull_meV_per_atom": 0, "magnetic_order": "none"}, "notes_on_the_results": {"notes": ["Within 1.5 eV of the Fermi level the density of states, per eV and atom and averaged over about 0.1 eV, is highest (0.65) at −1.10 eV. Within 1.5 eV of the Fermi level it is lowest (0.16) at +0.25 eV."]}, "run_times": {"this_property": ["Our DFT code, r²SCAN single point with density of states (11 atoms, 9×9×9 k-mesh, 17×17×17 k-mesh for the density of states): 50 s on 16 vCPUs (AMD EPYC)."]}}